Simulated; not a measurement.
{"formula": "Ni2Sc2O7", "space_group": "Fd-3m", "property": "point defect", "of": {"defect": "Zr on Sc's site"}, "method": {"name": "HSE06 supercell at one k-point, with the atoms held where r²SCAN left them after a search in PBEsol, and corrected for its size", "program": "VASP 6.6.1, with our DFT code for the band gap and the permittivities, and pydefect 0.10.1 for the correction"}, "notes": ["Charges from +1 to −1 were calculated, in a supercell of 88 atoms whose images lie 9.4 Å apart. There, at one mean-value k-point, away from Γ, VASP relaxed ten defect structures with PBEsol, and then, with r²SCAN, the best at each charge that the defect held. A relaxation stops, often at its first step in the second functional, once it is predicted to gain under 4 meV more in the first or 8 meV in the second, and that gain is counted. One that runs out of steps may have up to 50 meV left. The size correction (after Kumagai and Oba) uses a static permittivity of 22.", "Only the nearest neighbours are listed, so longer bonds may be left out. The host's Ni may turn high-spin beside a defect, which wasn't sought, so lower states may have been missed."], "caution": "Some of these results are doubtful; see the notes after them.", "structure": {"origin_choice": 2, "cell": {"a": 9.449}, "sites": [["Ni", "16c", 0, 0, 0], ["Sc", "16d", 0.5, 0.5, 0.5], ["O", "8b", 0.375, 0.375, 0.375], ["O", "48f", 0.335, 0.125, 0.125]], "relaxed_in": "r²SCAN", "starting_structure": "a guess, made by putting other elements into another crystal's structure, and relaxing or resizing it with learned potentials"}, "values": {"host_band_gap_eV": 2.0, "stable_charges": [1, 0], "further_charges_may_be_stable": true, "transition_levels": [{"charges": "+1/0", "above_valence_band_eV": null, "below_conduction_band_eV": null}]}, "ground_state": {"method": "r²SCAN", "program": "our DFT code", "energy_above_hull_meV_per_atom": 0, "magnetic_order": "none"}, "notes_on_the_results": {"notes": ["VASP then ran HSE06 on two of the defect's structures and on the perfect cell, with the atoms held. Those are the states that were stable in r²SCAN or might become so, with any other spin that lay lowest in PBEsol but that neither of the two could hold, and the hybrid hasn't tested any other charge. The valence-band top is the perfect cell's highest level, moved by r²SCAN's step from its k-point to the true top, and the gap of 2.0 eV is HSE06's by our DFT code.", "A carrier is widely spread in the hybrid. In so small a cell its exchange with itself and the size correction then make its level too deep, so that isn't settled.", "As the Fermi level rises through the gap, the defect's charge goes from +1 to 0. (+1/0) isn't settled, and came out 1.78 eV above the valence-band top and 0.22 eV below the conduction-band bottom. No negative state was found to be stable in the gap.", "Counting from the valence-band top, the study from r²SCAN's energies, in the same gap, has (+1/0) shallow, about 0.032 eV from the conduction-band bottom by a hydrogen-like model.", "At a charge of +1, it has 8 O at 2.05 to 2.26 Å, where Sc had 8 O at 2.05 to 2.29 Å. At a charge of 0, with one unpaired electron and 50% of the atoms' spin on four Ni, it has 8 O at 2.05 to 2.26 Å, where Sc had 8 O at 2.05 to 2.29 Å.", "At a charge of 0 a carrier has a wide orbital, which in so small a cell gains up to 0.16 eV too much by exchange with itself, so it may be bound that much less.", "Where Zr has a partly filled d or f shell, its levels are less sure, since its structures and spins come from semilocal functionals, and a hybrid too can misplace such a shell. At a charge of −1 the extra electrons spread widely from each of the search's usual starting structures that settled in PBEsol, whose conduction band lies too low. So four distorted starting structures were relaxed again at a k-point where that band lies 0.27 eV higher. None gave a settled structure with those electrons localised in the gap. A DX centre isn't ruled out.", "The remaining notes are on the crystal's structure and ground state.", "At its size, the gap in r²SCAN is typically 20 to 40% too narrow, by our tests, and can be under half the real one."], "on_the_method": {"known_error": "Twenty donors' levels were 0.13 eV from measured ones on average, but the eight deeper than 0.1 eV were 0.3 off and the worst 1.2."}}, "run_times": {"this_property": ["Our DFT code, r²SCAN single point (22 atoms, 4×4×4 k-mesh): 8 s on 4 vCPUs (Intel Xeon).", "Our DFT code, HSE06 single point (22 atoms, 4×4×4 k-mesh): 49 s on 16 vCPUs (Intel Xeon).", "Our DFT code, r²SCAN single point with band energies (22 atoms, 5×5×5 k-mesh, bands at 4 k-points): 10 s on 4 vCPUs (Intel Xeon).", "Our DFT code, r²SCAN DFPT Γ-point phonons, permittivity and Born charges with their ground state (22 atoms, 5×5×5 k-mesh, further k-points of its own for the field's response): 97 s on 16 vCPUs (Intel Xeon).", "pydefect, finite-size charge corrections, 10 runs: 2 to 4 s each on 4 vCPUs, summing to 22 s.", "Its runs, timed or not, include those on the perfect crystal, and the semilocal search for the defect's structures."]}}